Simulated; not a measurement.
{"step": "CH2NH* → CHNH* + H*", "face": "Ru(10-15)", "about": "Part of a network of reactions for the thermal atomic layer deposition of Ru on itself. The slab was cut from the crystal at rev-vdW-DF2's lattice (a = 2.711, c = 4.276 Å), and is 7.2 Å thick, with its lowest 50% of atoms held. It has narrow (0001) terraces, between steps of both close-packed sorts. In rev-vdW-DF2's tests of this slab with Cl, CO and an adatom, a finer k-mesh than the energies' moved an energy of adsorption by up to 0.01 eV (0.6%), a wider cell (where the site was the same) by 0.01 eV (0.6%), and more held layers by 0.13 eV (7.0%), where the percentages are of those energies' mean size.", "method": "Plane-wave PAW DFT in our DFT code. rev-vdW-DF2 made the structures and vibrations, from starts that learned potentials proposed, and r²SCAN+rVV10, optB88-vdW and RPBE are single points on those structures. optB88-vdW is close kin to rev-vdW-DF2, so their agreement shows little, and RPBE has no dispersion, so it binds large fragments too weakly. A star marks what is adsorbed. Each fragment is alone in its cell on a clean face, where a film that grows is crowded and rough. Energies are electronic, with no zero-point energy unless they say so. The slab is Ru80, with its lowest 40 atoms held, in a cell of 1.35 nm² by 22.5 Å, with a dipole correction. Its k-mesh is 2×2 shifted for structures and 3×3 for energies, which are extrapolated from a Gaussian smearing of 0.2 eV. Each energy had a search for lower electronic states. rev-vdW-DF2's also tested for a magnet, and the other methods have spin only where it found one. Wavenumbers are with the slab held still, so by the reduced mass the stretch of a bond to one of its atoms is too low, by up to about half where that atom is much the lighter. Reactants and products are each at their lowest found, and apart, from runs that aren't among those timed here. Free molecules and solids were relaxed in rev-vdW-DF2 too, in cells and meshes of their own, and each method has one cutoff for them and the slab. Atoms count as bonded within 1.22 times the sum of their covalent radii plus 0.1 Å, and hollows of different stacking aren't told apart.", "search": "The learned potential PET-MAD began 18 scans and 40 guesses with the bonds half made, and refined the lowest, which it also tried at 24 other places. Another learned potential climbed from 32 copies of the lowest tops. DFT tried 3 of the lowest paths, and a lower one may exist. Moves between sites and conformers are taken to be faster than the step. One calculator jumped between all these structures, which is the likely cause of any warning on its trajectory's energy.", "known_errors": ["Against 15 barriers of small molecules on Ru, Rh, Ir and NiAl, derived from measurements (three are those of functionals that match molecular beams, one of them RPBE), the mean absolute error was 0.41 eV (46% of the mean size) in rev-vdW-DF2, 0.50 (55%) in r²SCAN+rVV10, 0.35 (39%) in optB88-vdW and 0.16 (18%) in RPBE. On average rev-vdW-DF2 put the 7 from the gas 0.56 eV (77%) too low, the 5 splittings on the surface 0.29 eV (31%) too low and the 3 recombinations 0.28 eV (22%) too high. In rev-vdW-DF2, 29 differences between them of over 0.2 eV (0.87 on average) were 58% off, and 86% had the right sign. So rev-vdW-DF2 missed our pass mark (0.2 eV and 25%, with differences under 50% off and 85% right in sign). RPBE met it. Trends between faces are barely tested. No measured case had a halogen, a precursor or a large ligand, or was on Mo or a silicide.", "A random 162 steps were searched again on PET-MAD alone, about three times as hard and from another seed. In rev-vdW-DF2 its top was over 0.1 eV lower (about 14% of a typical barrier) in 24, and that much higher in 11. Only 10 of the lower ones were converged saddles that lead to the products, and those were at most 0.5 eV lower.", "As a test of the program alone, VASP made r²SCAN+rVV10 single points on the same structures for 1099 steps of smaller fragments without spin. Its barriers differed from our DFT code's by a mean 0.004 eV (0.6% of their mean size), and by at most 0.03."], "outcome": "The top is a saddle that was converged on DFT's forces, with a negative curvature along its mode. DFT relaxations from its two sides gave the structures before and after it. Those could stop at 0.05 eV/Å, so either may be a shelf and no true minimum.", "top_above_the_reactants_eV": {"rev-vdW-DF2": 0.36, "r²SCAN+rVV10": 0.32, "optB88-vdW": 0.5, "RPBE": 0.74, "range": "0.42 eV, 88% of their mean size (0.18 eV without RPBE)"}, "top_above_the_free_molecule_eV": {"rev-vdW-DF2": -1.99, "r²SCAN+rVV10": -2.28, "optB88-vdW": -1.79, "RPBE": -0.9, "range": "1.38 eV, 79% of their mean size (0.49 eV without RPBE)", "signs": "agree"}, "reaction_energy_eV": {"rev-vdW-DF2": -0.42, "r²SCAN+rVV10": -0.52, "optB88-vdW": -0.27, "RPBE": -0.07, "range": "0.45 eV, 141% of their mean size (0.25 eV without RPBE)", "signs": "agree"}, "rates": {"about": "By transition-state theory, at kT/h over the highest in free energy of the top and the two sides, with no tunnelling, diffusion or count of equivalent paths. Where two fragments meet, a constant is per site, and is to be multiplied by both coverages. The adsorbate's atoms vibrate harmonically on a rigid slab, with imaginary modes and those under 50 cm⁻¹ raised to that, which understates the entropy of what is loosely bound.", "°C": [200, 300, 400], "forward": {"rev-vdW-DF2_zero_point_change_to_the_top_eV": -0.16, "rev-vdW-DF2_prefactor_over_the_top_at_300_°C_per_s": "2.0e+12", "log10_rate_constant_per_s": {"rev-vdW-DF2": [10.2, 10.6, 10.9], "r²SCAN+rVV10": [10.6, 10.9, 11.1], "optB88-vdW": [8.7, 9.3, 9.8], "RPBE": [6.2, 7.3, 8.0], "range": [4.4, 3.6, 3.1], "range_without_RPBE": [1.9, 1.6, 1.3]}}, "backward": {"rev-vdW-DF2_zero_point_change_to_the_top_eV": 0.04, "rev-vdW-DF2_prefactor_over_the_top_at_300_°C_per_s": "5.6e+12", "log10_rate_constant_per_s": {"rev-vdW-DF2": [4.0, 5.5, 6.6], "r²SCAN+rVV10": [3.4, 5.0, 6.2], "optB88-vdW": [4.1, 5.6, 6.7], "RPBE": [3.7, 5.3, 6.4], "range": [0.7, 0.6, 0.5], "range_without_RPBE": [0.7, 0.6, 0.5]}}, "from_the_gas": {"about": "Of an ideal gas that is trapped at every collision, and then either leaves or takes this step, on 15 sites a nm².", "collisions_per_site_and_s_at_10_Pa": [15000.0, 14000.0, 13000.0], "log10_chance_per_collision": {"rev-vdW-DF2": [0.0, 0.0, 0.0], "r²SCAN+rVV10": [0.0, 0.0, 0.0], "optB88-vdW": [0.0, 0.0, 0.0], "RPBE": [0.0, 0.0, 0.0], "range": [0.0, 0.0, 0.0], "range_without_RPBE": [0.0, 0.0, 0.0]}}}, "in_rev-vdW-DF2": {"apart": {"CH2NH*": "C to 1 Ru; N to 2 Ru", "CHNH*": "C to 3 Ru; H to 1 Ru; N to 2 Ru", "H*": "H to 2 Ru"}, "along_the_path": {"before": {"eV_against_the_top_on_the_structures_mesh": -0.03, "parting_C1–H2_Å": 1.2, "bonded": "C to 2 Ru; H to 1 Ru; N to 2 Ru"}, "top": {"eV_against_the_top_on_the_structures_mesh": 0.0, "parting_C1–H2_Å": 1.41, "bonded": "C to 2 Ru; H to 1 Ru; N to 2 Ru"}, "after": {"eV_against_the_top_on_the_structures_mesh": -0.33, "parting_C1–H2_Å": 2.16, "bonded": "C to 2 Ru; H to 3 Ru; N to 2 Ru"}}, "at_the_top": {"bonds_to_the_slab_Å": {"C1–Ru(s)": [2.09, 2.28], "H2–Ru(s)": [1.78], "N4–Ru(s)": [2.07, 2.13]}, "own_bonds_Å": {"C1–H3": 1.1, "C1–N4": 1.43, "N4–H5": 1.03}, "bader_charge_e": -0.6, "bader_charges_e": {"C1": 0.05, "H2": -0.06, "H3": 0.06, "N4": -1.03, "H5": 0.38}, "work_function_eV": {"clean": 4.87, "with_it": 4.6}, "d_band_centre_of_the_bonded_atoms_when_clean_eV": -1.42, "largest_move_of_a_slab_atom_Å": 0.1, "wavenumbers_cm-1": "652i 247 316 397 455 532 706 757 881 1009 1099 1240 1479 2925 3342", "structure_Å": "C1 0.00 0.00 0.68; H2 -1.28 0.38 0.21; H3 -0.24 0.38 1.69; N4 0.10 -1.42 0.60; H5 -0.28 -1.95 1.39; Ru(s) -0.61 0.66 -1.41; Ru(s) 1.70 0.88 -0.16; Ru(s) -0.33 -2.05 -1.39; Ru(s) 2.00 -1.78 -0.16"}}, "notes": ["No barrier was sought between the gas and its adsorbed state."], "run_times": ["a search for a fragment's poses with the learned potential PET-MAD (85 atoms): 205 s on 16 vCPUs (Intel Xeon).", "a search for a step's saddles with the learned potential PET-MAD (85 atoms): 404 s on 16 vCPUs (AMD EPYC).", "rev-vdW-DF2 search for a saddle and its ends in our DFT code, with the learned potential PET-MAD choosing the steps (85 atoms): 716 s on 16 vCPUs (AMD EPYC).", "rev-vdW-DF2 relaxation of a slab in our DFT code (80 atoms): 45 s on 16 vCPUs (AMD EPYC).", "rev-vdW-DF2 single point on a slab in our DFT code, with a search for lower electronic states, 3 runs (80 to 85 atoms): 29 to 511 s each on 16 vCPUs (AMD EPYC, Intel Xeon).", "r²SCAN+rVV10 single point on a slab in our DFT code, with a search for lower electronic states, 2 runs (80 to 85 atoms): 156 to 216 s each on 16 vCPUs (AMD EPYC).", "optB88-vdW single point on a slab in our DFT code, with a search for lower electronic states, 2 runs (80 to 85 atoms): 54 to 72 s each on 16 vCPUs (AMD EPYC).", "RPBE single point on a slab in our DFT code, with a search for lower electronic states, 2 runs (80 to 85 atoms): 37 to 70 s each on 16 vCPUs (AMD EPYC).", "searches for saddles and their ends with a learned potential, and not DFT (85 atoms): 12 s on one shared H100.", "rev-vdW-DF2 force constants of an adsorbate by finite differences in our DFT code (85 atoms): 893 s on 16 vCPUs (Intel Xeon)."]}